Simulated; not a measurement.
{"formula": "Y8Al", "space_group": "I4/mmm", "property": "a calculation that gave no result", "of": {"calculation": "magnetocrystalline anisotropy", "settings": {"functional": "r2SCAN", "self-consistent": false}}, "method": {"name": "magnetocrystalline anisotropy, for the crystal as relaxed in r²SCAN", "program": "dft"}, "caution": "The crystal's structure or ground state is in some doubt; see the notes after the results.", "structure": {"cell": {"a": 10.766, "c": 4.832}, "sites": [["Y", "8h", 0.3414, 0.3414, 0], ["Y", "8i", 0.3307, 0, 0], ["Al", "2a", 0, 0, 0]], "relaxed_in": "r²SCAN", "starting_structure": "a calculated one from the Alexandria database"}, "ground_state": {"method": "r²SCAN", "program": "dft", "energy_above_hull_meV_per_atom": 108, "magnetic_order": "antiferromagnetic", "kind_of_order_is_decided_in_this_method": false}, "notes_on_the_results": {"notes": ["The anisotropy is not settled, since the spins' response to spin–orbit coupling could not be solved.", "The remaining notes are on the crystal's structure and ground state.", "The magnetic order is undecided, since the lowest states are too close to rank with confidence. DFT often gives a metal weak moments that the real one lacks, so this one's may not be real.", "In its magnetic order, a distortion strains the crystal by up to 0.2% and shifts atoms by up to 0.01 Å, which is averaged out in the structure that is given."]}, "run_times": {"this_calculation": ["r²SCAN single point with force-theorem magnetic anisotropy, stopped by an error (18 atoms, 72 k-points, spin-polarised): 6.9 min on 16 vCPUs (AMD EPYC)."]}}